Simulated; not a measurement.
{"formula": "ZnRh2Te4", "space_group": "Fd-3m", "property": "electric field gradients and quadrupole couplings", "method": {"name": "r²SCAN+rVV10", "program": "dft", "known_error": "In our tests on 74 crystals, 83 quadrupole couplings of various elements lay typically 10% from the measured ones, and within 25% four times in five, though small ones can be far off."}, "notes": ["The gradients are for atoms at rest. Vzz is the tensor's principal value of largest size.", "Spin–orbit coupling is left out, which can move the gradients at and beside Te. In our tests it moved some heavy elements' by next to nothing, and Bi's in Bi₂Se₃ by over half.", "The remaining notes are on the crystal's structure and ground state.", "With spin–orbit coupling a gap in r²SCAN+rVV10 is usually too narrow, so it needn't be nearer the real one than the gap without."], "caution": "The crystal's structure or ground state is in some doubt; see the notes after the results.", "values": {"sites": {"Zn": {"Vzz_1e21_V_per_m2": 0.0}, "Rh": {"Vzz_1e21_V_per_m2": -5.48, "asymmetry": 0.0, "Vzz_axis": "along ⟨111⟩"}, "Te": {"Vzz_1e21_V_per_m2": 8.2, "asymmetry": 0.0}}}, "structure": {"origin_choice": 2, "cell": {"a": 11.166}, "sites": [["Zn", "8a", 0.125, 0.125, 0.125], ["Rh", "16d", 0.5, 0.5, 0.5], ["Te", "32e", 0.263, 0.263, 0.263]], "relaxed_in": "r²SCAN+rVV10", "starting_structure": "a calculated one from the Open Quantum Materials Database"}, "ground_state": {"method": "r²SCAN+rVV10", "program": "dft", "energy_above_hull_meV_per_atom": 52, "magnetic_order": "none"}, "notes_on_the_results": {"notes": ["Among the atoms of Rh, Vzz lies along 4 different directions.", "By Löwdin's projections, Rh's d orbitals hold 8.33 electrons, and dxy + dx²−y² − (dxz + dyz)/2 − dz² is −0.05, with z along the axis of Vzz. These counts move charge from anions to cations, so they compare only between sites with like neighbours, and to about 0.03 electron. A positive imbalance makes Vzz more positive, but uneven p orbitals, which aren't counted, often outweigh it.", "The remaining notes are on the crystal's structure and ground state.", "In r²SCAN+rVV10, a gap as narrow as this crystal's is often half the real one, or less.", "Spin–orbit coupling takes the ground state's density of states at the Fermi level from 0.00 to 0.22 per eV per atom."]}, "run_times": {"this_property": ["r²SCAN+rVV10 single point with electric field gradients (14 atoms, 5×5×5 k-mesh): 16 s on 4 vCPUs (AMD EPYC).", "r²SCAN+rVV10 single point (14 atoms, 5×5×5 k-mesh): 18 s on 4 vCPUs (AMD EPYC).", "Together these used 2.3 vCPU-minutes."]}}